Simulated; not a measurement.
{"formula": "NpI4Cl", "space_group": "I4/m", "property": "electric field gradients and quadrupole couplings", "method": {"name": "r²SCAN+rVV10", "program": "dft", "known_error": "In our tests on 74 crystals, none a known magnet or with a U, 83 quadrupole couplings lay typically 10% from the measured ones, but small ones can be far off, and in four salts with nearly degenerate d orbitals Fe's Mössbauer splittings were mostly 1.6 to 3 times too large."}, "notes": ["The gradients are for atoms at rest. Vzz is the tensor's principal value of largest size. A coupling is the size of eQVzz/h, for the isotope's tabulated quadrupole moment Q (Stone, IAEA, INDC(NDS)-0833, 2021).", "Spin–orbit coupling is left out, which can move the gradients at and beside Np and I. In our tests it moved some heavy elements' by next to nothing, and Bi's in Bi₂Se₃ by over half.", "The remaining notes are on the crystal's structure and ground state.", "A partly filled 5f shell has several states in r²SCAN, and a calculation can end in one that is up to 0.1 eV per atom above the lowest, with another gap and another ranking of the magnetic orders.", "The ground state's moments on neptunium are the spins alone, without the orbital moments that spin–orbit coupling brings. The real moments on neptunium, and their order, may be quite different, or they may vanish.", "r²SCAN puts the filled 5f levels of neptunium too high and the empty ones too low, so the real gap may be much wider than r²SCAN's, as it was by 1.5 to 2 eV in our tests of three dioxides.", "r²SCAN+rVV10 can choose the wrong magnetic order, or give one to a crystal that really has none."], "caution": "The crystal's structure or ground state is in some doubt; see the notes after the results.", "structure": {"cell": {"a": 9.559, "c": 5.367}, "sites": [["Np", "2a", 0, 0, 0], ["I", "8h", 0.0856, 0.2884, 0], ["Cl", "2b", 0, 0, 0.5]], "relaxed_in": "r²SCAN+rVV10", "starting_structure": "a calculated one from the Alexandria database"}, "values": {"sites": {"Np": {"Vzz_1e21_V_per_m2": null}, "I": {"Vzz_1e21_V_per_m2": 19.2, "asymmetry": 0.14, "isotope": "127I", "quadrupole_coupling_size_MHz": 319, "highest_NQR_line_MHz": 95.2}, "Cl": {"Vzz_1e21_V_per_m2": 8.12, "asymmetry": 0.35, "Vzz_axis": "along c (towards a neighbouring Np)", "isotope": "35Cl", "quadrupole_coupling_size_MHz": 16.0, "highest_NQR_line_MHz": 8.19}}}, "ground_state": {"method": "r²SCAN+rVV10", "program": "dft", "energy_above_hull_meV_per_atom": 157, "magnetic_order": "antiferromagnetic", "kind_of_order_is_decided_in_this_method": false}, "notes_on_the_results": {"notes": ["In 10²¹ V/m², Vzz comes out as +8.11 (asymmetry 0.73) at Np. That isn't given as a value, since the f shell may be partly filled, and this calculation can't be relied on for which of its orbitals are filled.", "By Löwdin's projections, Cl's p orbital along the axis of Vzz holds 1.66 electrons, and the two across it 1.83 each on average. These counts move charge from anions to cations, so they compare only between sites with like neighbours, and to about 0.03 electron. In our tests an imbalance of under 0.2 electron followed the gradient poorly.", "The gradients are those of the magnetic state, whose order, uneven filling of the orbitals or slight distortion can give a site a gradient or an asymmetry that the structure's symmetry forbids. Where it makes a site's atoms differ, the largest is given. Vzz runs from +18.5 to +19.2 at I. An NQR line leaves out the hyperfine field of that order, which would split it.", "The remaining notes are on the crystal's structure and ground state.", "The magnetic order is undecided, since the lowest states are too close to rank with confidence.", "The gap depends on the order: in r²SCAN+rVV10 and on the same k-points, another state, with a net moment of 2.0 μB per formula unit, has a gap that is 0.11 eV narrower.", "In its magnetic order, a distortion strains the crystal by up to 0.4%, which is averaged out in the structure that is given."]}, "run_times": {"this_property": ["r²SCAN+rVV10 single point with electric field gradients (12 atoms, 80 k-points, spin-polarised): 2.2 min on 16 vCPUs (Intel Xeon).", "r²SCAN+rVV10 single point (12 atoms, 80 k-points, spin-polarised): 2.7 min on 16 vCPUs (Intel Xeon).", "Together these used 79 vCPU-minutes."]}}